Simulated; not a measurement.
{"formula": "ZnTa2O6", "space_group": "Pbcn", "property": "large polarons", "method": {"name": "r²SCAN, by Fröhlich's model and Feynman's solution of it, from the band masses, the Born charges and the vibrations at Γ", "program": "dft", "known_error": "In our tests on six simple semiconductors and halides, the electrons' coupling lay within 20% of the value that follows from measurements in five (listed by Devreese, arXiv:cond-mat/0004497) and was half of it in CuCl (whose measured phonon we took from memory), and holes, edges of d or f bands and compounds of Pb, Bi or Po weren't tested."}, "notes": ["Spin–orbit coupling is left out. Where an edge is made of the levels of Ta, other than s levels, it can change that carrier's mass severalfold, and the other values change with the mass.", "Masses are in electron masses, at the polar phonons' energy from each band edge, and α is the Fröhlich coupling. The model leaves out short-range forces, which can trap a carrier whatever its α.", "Here k is in the reciprocal vectors of the cell that is given.", "The remaining notes are on the crystal's structure and ground state.", "In a wide-gap oxide of Ti, V, Nb, Ta, Mo or W, the gap in r²SCAN is typically 0 to 15% below the measured edge of absorption, by our tests."], "values": {"electron_frohlich_coupling": null, "electron_polaron_binding_meV": null, "electron_polaron_mass_m_e": null, "hole_frohlich_coupling": 3.56, "hole_polaron_binding_meV": 288, "hole_polaron_mass_m_e": 6.8, "mean_longitudinal_polar_phonon_meV": 77}, "structure": {"cell": {"a": 4.707, "b": 17.119, "c": 5.059}, "sites": [["Zn", "4c", 0, 0.1022, 0.25], ["Ta", "4c", 0, 0.444, 0.25], ["Ta", "4c", 0, 0.7802, 0.25], ["O", "8d", 0.2188, 0.4646, 0.5719], ["O", "8d", 0.2299, 0.1286, 0.5987], ["O", "8d", 0.239, 0.2106, 0.0738]], "relaxed_in": "r²SCAN", "starting_structure": "a measured one from the Crystallography Open Database"}, "ground_state": {"method": "r²SCAN", "program": "dft", "energy_above_hull_meV_per_atom": 0, "magnetic_order": "none"}, "notes_on_the_results": {"notes": ["ε∞ is 5.05 and ε₀ is 40.4, and 1/ε∞ − 1/ε₀, as a mean over directions, is 0.173. The longitudinal polar modes that screen most lie between 40 and 100 meV.", "Electrons, at a point near k = (0, 0, 0.4): by our interpolation, one of their bands is flat, or curves the other way, in some direction, so no mass is given, and the model isn't applied.", "Holes, at a point near k = (0, 0, 0.15): the conductivity mass is 2.6, and α uses ⟨√m⟩² = 2.3. Summed over the polar modes, α is 3.56, and with a mean phonon of 77 meV the length √(ħ/2mω) is 4.7 Å. The polaron is bound by 288 meV, and its mass is 6.8. With the band's anisotropy, the coupling adds to the polaron's mass, to first order, as α = 4.26 would in a round band. By direction and band, the masses run from about 0.95 to 4.9 or more, so one mass stands for them only roughly. So heavy a carrier, with so short a length, may really be a small polaron, which this model doesn't describe. The band is no ellipsoid, and by a rough estimate its warping could change the polaron's mass by a tenth to a fifth. Another valley at a point near k = (0.31, 0.03, 0.11), 0.10 eV further from the gap, is left out.", "Each band within 0.12 eV of an edge is calculated out to 0.4 Å⁻¹ from it, and interpolated smoothly between the calculated directions. The conductivity mass is from the carriers' mean squared speed in those bands, by Boltzmann's weights. Their kT is set to two fifths of the phonons' energy, so that a parabolic band's current would be carried at that energy.", "For the coupling and the range of masses, a band is taken as a parabola in each direction, which understates α and the polaron's mass where it flattens further out. Where it doesn't reach the phonons' energy, the parabola is fitted where it comes nearest to that, and is rough. In the coupling, a split-off band counts by its Boltzmann factor at 300 K, or is left out if it's over 0.04 eV away and flat in some direction. A polaron's mass is the conductivity mass times the factor that Feynman's whole solution gives for the ellipsoid that best fits its band."]}, "run_times": {"this_property": ["r²SCAN DFPT Γ-point phonons, permittivity and Born charges with their ground state (36 atoms, 24 k-points, 96-point k-mesh for the field's response in a reduced basis): 28 min on 16 vCPUs (AMD EPYC).", "r²SCAN single point with band energies, 6 runs (36 atoms, 24 k-points): from 8 s (bands at 25 k-points) to 45 s (bands at 169 k-points) on 16 vCPUs, summing to 1.9 min.", "Together these used 8.1 vCPU-hours."]}}